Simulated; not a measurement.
{"formula": "CaAuAs", "space_group": "P6_3/mmc", "property": "Bader charges", "method": {"name": "r²SCAN, with Bader's analysis of the density", "program": "our DFT code", "known_error": "In our tests on over 100 crystals, our DFT code's and VASP's mean charges of an element differed by 0.01 e in the median, and by about 0.3 e at most, in perchlorates, where our DFT code's match a calculation with all the electrons."}, "notes": ["A Bader charge is not an oxidation state: in a salt it's usually smaller, and in an alloy it also counts how the atoms share the space.", "Our own script averages the atoms' charges, and gives any maximum of the density on a bond between two like atoms of a non-metal or metalloid to those atoms.", "Electrons between the atoms, as in an electride, count as an atom's unless the density has a maximum there.", "The values leave out spin–orbit coupling."], "structure": {"cell": {"a": 4.41, "c": 7.968}, "sites": [["Ca", "2a", 0, 0, 0], ["Au", "2c", "1/3", "2/3", 0.25], ["As", "2d", "1/3", "2/3", 0.75]], "relaxed_in": "r²SCAN", "starting_structure": "a calculated one from the Materials Project"}, "values": {"mean_charges_e": {"Ca": 1.48, "Au": -0.74, "As": -0.74}, "mean_basin_volumes_Å3": {"Ca": 13.9, "Au": 27.0, "As": 26.2}}, "ground_state": {"method": "r²SCAN", "program": "our DFT code", "energy_above_hull_meV_per_atom": 0, "magnetic_order": "none"}, "run_times": {"this_property": ["Our DFT code, r²SCAN single point with Bader charges (6 atoms, 847 k-points): 6 s on 4 vCPUs (AMD EPYC)."]}}